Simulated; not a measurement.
{"material": "amorphous Al₃₂B₃₁Si₂₅Zr₁₂ oxide", "nominal_atomic_percent": {"Al": 11.92, "B": 11.55, "O": 62.76, "Si": 9.31, "Zr": 4.47}, "how_its_cells_were_made": "The learned potential PET-MAD-S 1.6 cooled 6 melts of about 102 atoms (starting temperature 4000 to 4400 K) at 110 to 120 K/ps, with its pressure corrected to DFT's, to 45% of their starting temperature, and then to 300 K in a few ps. VASP, in r²SCAN+rVV10 without spin, then relaxed each glass's atoms and volume at 0 K. Springs kept the hot anions from pairing. So fast a quench leaves more disorder than a real glass has, and the composition may really crystallise or unmix.", "caution": "Some of these results are doubtful; see the notes after them.", "cell": "Number 3 of 6. One cell's values scatter about the glass's.", "atoms_in_the_cell": {"Al": 12, "B": 12, "O": 64, "Si": 9, "Zr": 5}, "structure": {"method": "A learned potential's quench, last relaxed in r²SCAN+rVV10 by our DFT code.", "cubic_cell_side_angstrom": 11.114, "positions_angstrom": {"Al": [[0.37, 7.77, 10.53], [9.5, 3.66, 9.11], [1.55, 0.54, 7.68], [9.4, 5.15, 6.45], [10.54, 6.81, 3.69], [9.36, 1.0, 10.5], [4.75, 2.22, 5.61], [10.29, 1.91, 7.27], [2.86, 3.68, 1.27], [6.84, 4.57, 5.64], [8.89, 4.38, 3.15], [1.33, 9.91, 5.3]], "B": [[6.67, 5.18, 1.3], [7.56, 10.12, 11.07], [2.22, 5.95, 2.78], [10.97, 10.26, 0.68], [2.92, 11.1, 10.29], [5.86, 7.15, 5.05], [7.05, 4.4, 8.3], [3.83, 10.92, 6.35], [2.32, 6.7, 8.92], [0.98, 5.76, 5.77], [10.63, 9.8, 7.25], [1.9, 7.55, 4.46]], "O": [[5.32, 1.46, 4.08], [2.32, 0.15, 9.1], [1.31, 3.0, 0.54], [9.33, 1.66, 5.76], [3.78, 4.56, 0.15], [0.15, 10.72, 4.28], [3.59, 2.53, 2.32], [6.4, 2.88, 5.76], [6.1, 9.55, 8.06], [10.95, 0.56, 0.17], [4.7, 7.89, 1.39], [0.83, 1.22, 2.4], [2.23, 8.81, 4.33], [4.41, 9.73, 6.07], [3.25, 3.06, 5.69], [9.77, 1.88, 9.03], [10.0, 3.74, 7.38], [7.64, 4.94, 7.15], [1.82, 4.79, 2.24], [8.89, 11.06, 3.72], [7.67, 7.53, 8.62], [1.59, 7.69, 9.21], [8.56, 2.0, 0.55], [1.13, 2.21, 7.31], [0.69, 6.52, 0.56], [7.03, 10.55, 1.12], [10.27, 4.36, 10.46], [9.74, 6.6, 7.32], [1.88, 6.79, 5.58], [6.02, 5.73, 2.36], [9.98, 8.42, 3.9], [6.04, 2.08, 1.6], [6.92, 10.63, 5.79], [6.36, 7.97, 6.03], [8.62, 10.57, 10.39], [1.37, 4.7, 6.49], [7.66, 4.21, 1.75], [3.5, 6.24, 3.04], [7.8, 3.82, 9.23], [10.94, 0.09, 7.44], [0.42, 9.12, 6.54], [2.4, 11.0, 6.23], [10.31, 10.03, 1.84], [5.69, 4.46, 8.39], [3.04, 5.7, 8.71], [9.97, 7.58, 9.79], [5.14, 7.41, 9.43], [8.15, 2.37, 3.24], [6.72, 9.1, 10.54], [1.27, 6.86, 3.32], [4.5, 0.9, 6.72], [9.74, 5.83, 2.51], [8.46, 4.73, 4.83], [5.45, 7.77, 3.89], [0.72, 2.69, 4.88], [4.02, 10.33, 10.46], [10.84, 5.78, 5.17], [5.77, 5.81, 5.17], [10.31, 3.43, 2.62], [0.55, 9.41, 11.1], [9.52, 9.26, 7.8], [4.47, 11.09, 2.14], [6.47, 5.44, 0.03], [2.44, 0.66, 0.3]], "Si": [[4.93, 6.91, 2.63], [9.27, 7.71, 8.37], [7.58, 2.5, 1.68], [10.05, 9.96, 3.45], [1.71, 3.17, 6.07], [6.39, 8.35, 9.11], [5.99, 9.49, 6.46], [1.15, 1.41, 0.85], [4.8, 1.5, 2.53]], "Zr": [[11.05, 4.79, 1.01], [7.57, 1.12, 4.91], [5.13, 9.77, 0.87], [10.58, 1.76, 3.74], [4.86, 5.46, 9.88]]}}, "density": {"method": "The volume that VASP's r²SCAN+rVV10 gave after the learned potential's quench.", "known_error": "It was 4% from the measured density (root mean square) in 45 oxide glasses and dense films.", "g_per_cm3": 2.64}, "thermal_conductivity": {"method": "Calculated by the harmonic theory of Allen and Feldman, in r²SCAN+rVV10 without spin, by our plane-wave PAW DFT code. That relaxed the cell's atoms again at its volume, to 0.003 eV/Å, and found its force constants by perturbation theory, at 500 eV and Γ. They were interpolated to 4×4×4 wavevectors, with the long-ranged forces of the Born charges. A mode's diffusivity sums its couplings to the others by the heat flux, and we gave that sum's delta function a Gaussian's standard deviation of 1.5 meV, which is four spacings of the lower half of the modes. The modes have Bose–Einstein statistics, and the structure is frozen at every temperature. Anharmonicity, the long free paths of sound waves, any electrons' heat and a film's interfaces are left out.", "known_error": "It usually reads low, and it failed its check on films. For about 55 bulk oxide glasses at room temperature, it gave a median 0.8 of the measured value, and 0.65 to 1.1 for eight in ten. About a quarter of those were measured as diffusivities, which we multiplied by our own heat capacities. For 19 oxide and nitride films the median was 0.8 too, but that range was 0.5 to 1.6, and it predicted the changes between one laboratory's films no better than assuming none. In–Zn and In–Ga–Zn oxides read 0.45 to 0.75, and no oxide of Hf or Zr could be checked. Other temperatures are nearly unchecked, and the cold values can be much lower still, as Si₃N₄'s was at 100 K.", "at_300_k_w_per_m_k": 0.729, "along_x_y_and_z_at_300_k_w_per_m_k": [0.695, 0.842, 0.65], "by_temperature_w_per_m_k": {"100 K": 0.381, "150 K": 0.519, "200 K": 0.613, "250 K": 0.68, "300 K": 0.729, "400 K": 0.795, "500 K": 0.836, "600 K": 0.863}}, "dielectric_response": {"method": "Perturbation theory in r²SCAN+rVV10 by our DFT code, on a shifted 2×2×2 mesh, with the ions' part from the harmonic modes at Γ. One soft mode can dominate that part in a cell.", "known_error": "These weren't themselves checked against measurements. In 356 oxide cells both constants were a median 2% above those of a method in VASP, whose static constant erred by about 25% against measured oxides. That one was 1.6 to 1.8 times too high for five of nine films with much La or Zr, and only 0.4 to 0.6 of the four highest measured constants, those of Nb₂O₅, SrTa₂O₆, LaLuO₃ and a bismuth borate.", "electronic_dielectric_constant": 2.52, "static_dielectric_constant": 5.5, "mean_born_charges_e": {"Al": 2.77, "B": 2.17, "O": -1.74, "Si": 3.39, "Zr": 4.31}}, "notes_on_the_results": {"caution": ["In this cell, as last relaxed in r²SCAN+rVV10 by our DFT code, boron has only two neighbours within 2 Å at 1 of 12 sites. The learned potential's fast quench often leaves such atoms, which a real glass needn't have. In r²SCAN+rVV10, cells with them typically have a harmonic mode at 1,800 to 2,100 cm⁻¹, which cells without them lack."]}, "run_times": ["r²SCAN+rVV10 relaxation, perturbation theory with a field and Allen–Feldman sums in our DFT code (102 atoms): 515 s on 16 vCPUs (AMD EPYC)."]}